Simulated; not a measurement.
{"formula": "Au2GeBi", "space_group": "R-3m", "property": "Mössbauer parameters", "of": {"nucleus": "197Au"}, "method": {"name": "r²SCAN", "program": "dft", "known_error": "Those of linear gold(I) were 11 to 38% too small, and those of square-planar gold(III) up to 1.9 mm/s off, most of all where the measured one is near zero."}, "notes": ["Spin–orbit coupling is left out, which can move the gradients at and beside Au and Bi. In our tests it moved some heavy elements' by next to nothing, and Bi's in Bi₂Se₃ by over half.", "The line was fitted to shifts from −1.47 to +2.45 mm/s, so one outside that range may be further off."], "structure": {"cell": {"a": 4.034, "c": 18.818}, "sites": [["Au", "6c", 0, 0, 0.2649], ["Ge", "3a", 0, 0, 0], ["Bi", "3b", 0, 0, 0.5]], "relaxed_in": "r²SCAN", "starting_structure": "a calculated one from the Alexandria database"}, "values": {"sites": {"Au": {"isomer_shift_mm_per_s": null, "quadrupole_splitting_mm_per_s": 0.18, "Vzz_1e21_V_per_m2": 1.65, "asymmetry": 0, "Vzz_axis": "along c"}}}, "ground_state": {"method": "r²SCAN", "program": "dft", "energy_above_hull_meV_per_atom": 78, "magnetic_order": "none"}, "notes_on_the_results": {"notes": ["The parameters are for atoms at rest. Velocities are for the γ ray of 77.3 keV. The splitting has the sign of eQVzz, for the ground level's tabulated quadrupole moment Q of +547 mb (Stone, IAEA, INDC(NDS)-0833, 2021).", "At Au the isomer shift comes out as +4.12 mm/s.", "At Au, a coarser mesh of k-points changes the quadrupole splitting by 0.01 mm/s.", "By Löwdin's projections in the DFT code, Au's d orbitals hold 9.60 electrons, and dxy + dx²−y² − (dxz + dyz)/2 − dz² is −0.02, with z along the axis of Vzz. These counts move charge from anions to cations, so they compare only between sites with like neighbours, and to about 0.03 electron. A positive imbalance makes Vzz more positive, but uneven p orbitals, which aren't counted, often outweigh it.", "The isomer shift is against a source in Pt, from the density at the nucleus by a straight line that is fitted to the measured shifts of 12 sites. It misses those by nearly a fifth of their range, so the shift isn't given as a value."]}, "run_times": {"this_property": ["r²SCAN single point with electric field gradients (4 atoms, 12,544 k-points): 70 s on 4 vCPUs (Intel Xeon).", "r²SCAN single point with electric field gradients on a coarser k-mesh as a check (4 atoms, 5,324 k-points): 23 s on 4 vCPUs (Intel Xeon).", "r²SCAN single point (4 atoms, 2,560 k-points): 27 s on 4 vCPUs (Intel Xeon).", "Together these used 8.0 vCPU-minutes."]}}